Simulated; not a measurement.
{"formula": "GaAlO2", "space_group": "R-3m", "property": "Seebeck coefficient against doping and temperature", "of": {"carriers": "electrons"}, "method": {"name": "Boltzmann equation at a constant relaxation time, on HSE06's bands with spin–orbit coupling, as our own script fitted them to its levels and r²SCAN's", "program": "The DFT code and BoltzTraP2 26.3.1", "known_error": "In our tests on five undoped semimetals at 300 K, it had the wrong sign in two, and missed the measured coefficients by 8 to 79 μV/K, while it gave another, Fe₂VAl, a false gap of about 1 eV. In later tests with the DFT code on ScAs and WSi₂, whose bands overlap by over 1 eV, it had the right signs, and missed their small coefficients by up to 7 μV/K. In our tests on 16 doped crystals with gaps under 1 eV in r²SCAN, it missed 66 measured coefficients by 20 μV/K in the median, and nine in ten by under 70."}, "notes": ["BoltzTraP2 interpolated the bands from 519 k-points that symmetry leaves distinct, and misses further points near the edges by about 3 meV.", "The undoped values hang on the gap, and the coefficient above all on the assumption that electrons and holes have the same relaxation time.", "Each mass is that of one parabolic band with as many electrons and the same conductivity or Seebeck coefficient. Those are of the electrons alone, and count the undoped crystal's own among them.", "The values without an axis are for grains of all orientations side by side.", "While one sign of carrier conducts, the coefficient depends on how the relaxation time changes with energy, and not on its length. The second set of values has scattering in proportion to the density of states, which in doped crystals missed measurements by more, nearly always falling short, and sometimes had the wrong sign.", "Doping only moves the Fermi level in the static crystal's bands, which is crude at 10²¹ per cm³. Phonon drag and polarons are left out, and whether the crystal can be so doped or so heated isn't calculated."], "caution": "Some of these results are doubtful; see the notes after them.", "values": {"net_doping_per_cm3": [1e+18, 1e+19, 1e+20, 1e+21], "seebeck_coefficient_microvolt_per_K": {"300 K": [154, -172, -153, -36], "600 K": [94, 49, -188, -76], "900 K": [55, 39, -128, -112]}, "seebeck_coefficient_with_scattering_by_density_of_states_microvolt_per_K": {"300 K": [225, 102, -101, -13], "600 K": [161, 168, 4, -31], "900 K": [125, 130, 112, -46]}, "seebeck_coefficient_by_axis_microvolt_per_K": {"a": {"300 K": [171, -158, -157, -37], "600 K": [104, 62, -188, -77], "900 K": [64, 48, -121, -114]}, "c": {"300 K": [-183, -273, -126, -28], "600 K": [-228, -247, -193, -55], "900 K": [-251, -254, -223, -80]}}, "conductivity_over_relaxation_time_1e18_per_ohm_m_s": {"300 K": [1.3, 1.3, 11, 120], "600 K": [8.0, 7.1, 13, 110], "900 K": [17, 16, 17, 110]}, "conductivity_over_relaxation_time_by_axis_1e18_per_ohm_m_s": {"a": {"300 K": [1.8, 1.7, 14, 160], "600 K": [12, 10, 17, 160], "900 K": [25, 23, 24, 150]}, "c": {"300 K": [0.18, 0.46, 4.1, 26], "600 K": [0.72, 0.9, 3.7, 24], "900 K": [1.3, 1.5, 3.5, 22]}}, "undoped_seebeck_coefficient_microvolt_per_K": {"300 K": 189, "600 K": 98, "900 K": 57}, "undoped_seebeck_coefficient_with_scattering_by_density_of_states_microvolt_per_K": {"300 K": 220, "600 K": 160, "900 K": 125}, "undoped_seebeck_coefficient_by_axis_microvolt_per_K": {"a": {"300 K": 202, "600 K": 108, "900 K": 65}, "c": {"300 K": -132, "600 K": -225, "900 K": -251}}, "undoped_conductivity_over_relaxation_time_1e18_per_ohm_m_s": {"300 K": 1.5, "600 K": 8.1, "900 K": 17}, "undoped_conductivity_over_relaxation_time_by_axis_1e18_per_ohm_m_s": {"a": {"300 K": 2.1, "600 K": 12, "900 K": 25}, "c": {"300 K": 0.17, "600 K": 0.71, "900 K": 1.3}}, "undoped_carriers_of_each_sign_per_cm3": {"300 K": 2.1e+18, "600 K": 1.4e+19, "900 K": 3.3e+19}, "fermi_level_above_the_conduction_band_bottom_eV": {"300 K": [-0.06, -0.02, 0.06, 0.29], "600 K": [-0.09, -0.07, 0.03, 0.28], "900 K": [-0.12, -0.11, -0.02, 0.26]}, "conductivity_mass_in_electron_masses": {"300 K": [0.28, 0.28, 0.26, 0.24], "600 K": [0.25, 0.25, 0.24, 0.25], "900 K": [0.25, 0.25, 0.25, 0.26]}, "seebeck_mass_in_electron_masses": {"300 K": [1.2, 1.2, 1.4, 1.2], "600 K": [1.3, 1.3, 1.3, 1.3], "900 K": [1.3, 1.3, 1.3, 1.4]}, "highest_power_factor_over_relaxation_time_1e10_W_per_m_K2_s": {"300 K": 30, "600 K": 75, "900 K": 140}, "doping_at_that_power_factor_per_cm3": {"300 K": 2e+20, "600 K": 4e+20, "900 K": 1e+21}, "seebeck_coefficient_at_that_power_factor_microvolt_per_K": {"300 K": -108, "600 K": -130, "900 K": -112}, "gap_of_these_bands_eV": 0.08}, "structure": {"cell": {"a": 2.801, "c": 18.183}, "sites": [["Ga", "3a", 0, 0, 0], ["Al", "3b", 0, 0, 0.5], ["O", "6c", 0, 0, 0.1128]], "relaxed_in": "r²SCAN", "starting_structure": "a calculated one from the Alexandria database"}, "ground_state": {"method": "r²SCAN", "program": "dft", "energy_above_hull_meV_per_atom": 97, "magnetic_order": "none"}, "notes_on_the_results": {"notes": ["The bands are r²SCAN's, corrected by a fit to HSE06's own levels at 76 k-points. Near the edges the fit misses a point that is left out of it by about 3 meV, on average.", "The bands have a gap of 0.08 eV, against an overlap of 0.04 eV in r²SCAN with spin–orbit coupling. A narrow gap or an overlap can change much with the method, and these results with it.", "Within 0.3 eV of their bottom, the conduction bands have minima at the zone-boundary point k = (0.5, 0, 0.5) (3 valleys), at a point near k = (0.33, 0.34, 0.53) (6 valleys, 0.08 eV higher) and at a point near k = (0.32, 0.34, 1) (6 valleys, 0.08 eV higher). Here k is in the reciprocal axes of the conventional cell. Valleys with a barrier of under 15 meV between them count as one.", "If the real crystal has a gap, even HSE06 may leave it too narrow or closed, since the structure was relaxed without one, which can move the bonds that set it.", "The undoped crystal's own electrons and holes change the coefficient by 10 μV/K or more up to 10¹⁹ per cm³ at 300 K, up to 10²⁰ at 600 K and up to 10²⁰ at 900 K, and the second set's often at heavier doping and lower temperature too. Those values, of which some even have their sign reversed, hang on the gap, and on giving electrons and holes the same relaxation time.", "The highest power factor is sought among the dopings of 10¹⁷ to 10²¹ per cm³ that give the coefficient the carriers' own sign, and leave the Fermi level within 0.5 eV of the gap. At 900 K it is still rising at one of those limits.", "The remaining notes are on the crystal's structure and ground state.", "The ground state's bands, in r²SCAN, touch or overlap only slightly, and that functional can close a real gap."]}, "run_times": {"this_property": ["r²SCAN+SOC single point with band energies, 2 runs (4 atoms, 400 k-points): 5 s (bands at 28 k-points) and 7 s (bands at 104 k-points) on 4 vCPUs (AMD EPYC).", "r²SCAN+SOC single point with band energies, 2 runs (4 atoms, 400 k-points): 7 s (bands at 190 k-points) and 7 s (bands at 261 k-points) on 16 vCPUs (AMD EPYC).", "Gaussian-process model of a hybrid's correction to the bands, 3 runs: 1 s each on 4 vCPUs (Intel Xeon), summing to 3 s.", "HSE06+SOC single point with band energies, 2 runs (4 atoms, 200 k-points, light settings): 22 s (bands at 20 k-points) and 23 s (bands at 28 k-points) on 16 vCPUs (AMD EPYC).", "BoltzTraP2, band interpolation and Boltzmann transport (4 atoms, 2 bands, 519 irreducible k-points): 7 s on 4 vCPUs (Intel Xeon).", "BoltzTraP2, band interpolation and search for valleys (4 atoms, 2 bands, 519 irreducible k-points): 7 s on 4 vCPUs (Intel Xeon).", "Together these used 18 vCPU-minutes."]}}